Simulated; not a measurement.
{"film": "amorphous InGaZnO₄ (cooled at 270 K/ps)", "defect": "one added H", "method": "Plane-wave PAW DFT in VASP 6.6.1, with the potentials In_d, Ga_d_GW, Zn, O and H, at 450 eV, in a periodic amorphous cell of about 72 metal atoms, made self-consistent at the one k-point (¼, ¼, ¼). Each run begins with a rough one in PBEsol, which in a charged cell gives a BRMIX warning, as it starts from neutral atoms. Every run is a single point at a structure that r²SCAN relaxed in our DFT code, in a cell that a learned potential had quenched. A defect's structure is a minimum from a search about one site. It needn't be the lowest there, nor its charge the stable one. The cell has one defect for about 100 O, and a uniform background cancels any charge. Its O are matched to the perfect film's by the least movement, which also names any vacant site, and a distance from the defect is from the nearest of that site and its H. r²SCAN and LAK are meta-GGAs, and HSE06 is a screened hybrid. A quadrupole coupling, as NMR sees it, is C_Q = eQV_zz/h, where V_zz is the largest principal value in size of the electric field gradient at the nucleus, with the atoms at rest and no spin. η is that tensor's asymmetry, from 0 to 1, and near 1 the sign of C_Q means little. Q is 2.85783 for ²H, −25.58 for ¹⁷O, 772 for ¹¹⁵In, 107 for ⁷¹Ga and 122 for ⁶⁷Zn, in mb (Pyykkö, Mol. Phys. 116, 1328, 2018), the last good to 8%. The cores are frozen, so their polarisation is left out. The atoms described are any H, any hydroxyl's O, the nearest metal to any H on metal and, where electrons are trapped, the nearby metal or pair of metals whose spheres gain most s electrons in r²SCAN. Beside an H, those must also match the metals that hold the electrons in our DFT code. If that leaves no O or no metal, the most changed one is added, which is that within 4 Å whose 1s level the defect moves most, up or down. In, Ga and Zn count as bonded to O within 2.65, 2.35 and 2.5 Å, and to H within 2.45, 2.2 and 2.25, and H to O within 1.3.", "film's_making": "The film is modelled by 8 cubic, periodic and stoichiometric cells of 168 atoms, with no surface and no hydrogen of their own. A learned potential cooled each from a melt, at 270 K/ps from 1,900 to 700 K, at no pressure. r²SCAN relaxed the cells to zero pressure, though a cube keeps a shear stress of about 1 GPa, and aged them: it put a vacancy (neutral, and +2) or a proton at each O, or a hydride beside each metal atom, relaxed, undid that and relaxed again, and kept any form that was over 0.04 eV lower with no O–O or metal–metal bond. A wider search can still find lower ones. A sputtered or ALD film isn't made so, and its structure may differ.", "known_errors": "Against PySCF's r²SCAN with all electrons in 11 small molecules, the gradients at In, Ga and Zn were on average 10 to 12% too small with the usual potentials, and 2 to 4% with semicore ones, which free the next s and p shells. With either they were about 4% too small at O, and 3% too large at H. In four cells of amorphous InGaZnO₄, semicore potentials raised In's by 10%, Ga's by 9% and Zn's by 4%. No value here is corrected for that. In five defects' cells with the usual potentials, a cutoff of 600 eV or four k-points moved an element's in r²SCAN by under 1% on average. No larger cell was tried, and no second code has repeated a film.", "lab_check": "Against seven measured couplings of Zn, Ga and O in crystalline oxides and hydroxides, r²SCAN's median miss was 20%, which misses our bar of 15%, LAK's 20% and HSE06's 18%. r²SCAN's were 20 to 26% too small at three Ga, 43% at the one Zn, and up to 17% too large at three O. With semicore potentials, which we tried afterwards, its median miss was 18%. We found none at In or H, or in a film.", "series": "Quadrupole couplings: added H atoms in amorphous InGaZnO₄ (cooled at 270 K/ps)", "cell": {"name": "cell 3, site 101", "atoms_with_no_defect": "In24 Ga24 Zn24 O96", "side_Å": 13.01, "film's_density_g/cm³": 5.75}, "charge": "+1", "hydrogen_is": "a hydroxyl", "atoms_within_4_Å_of_the_defect_or_described_below,_by_their_numbers_in_this_cell,_xyz_in_Å": "H 168: 0.00 0.00 0.00; O 80: 0.32 0.19 0.90; O 154: 0.35 -0.55 -2.12; Zn 48: 1.41 -1.57 1.31; Zn 64: 1.55 1.85 0.71; In 19: -1.26 1.27 1.98; O 152: 0.89 2.22 -1.20; Ga 31: 1.26 -2.09 -1.71; Ga 32: 1.15 1.04 -2.58; O 148: 2.43 -1.76 -0.31; O 113: -0.16 -2.68 1.55; O 117: -2.06 2.37 0.43; Zn 66: -0.85 3.07 -0.88; O 101: -2.11 -0.51 2.70; O 123: 3.30 0.87 0.94; O 81: 0.45 2.78 2.15; O 104: 0.01 -3.39 -1.36; Zn 67: 3.60 -0.12 -0.75; Zn 62: -0.96 -0.83 -3.53; Ga 30: -0.89 -3.70 0.21; O 112: 2.94 0.62 -2.58", "nuclei": [{"nucleus": "²H of atom 168", "is": "a hydroxyl's H", "neighbours_(and_how_many_O_each_metal_has)": "nearest O at 0.975 and 2.21 Å; its O has Zn at 2.08 Å (5 O), Zn at 2.11 Å (4 O), In at 2.19 Å (5 O)", "C_Q_MHz": {"r²SCAN": 0.269, "LAK": 0.269, "HSE06": 0.271}, "η": {"r²SCAN": 0.04, "LAK": 0.04, "HSE06": 0.04}}, {"nucleus": "¹⁷O of atom 80", "is": "a hydroxyl's O", "neighbours_(and_how_many_O_each_metal_has)": "Zn at 2.08 Å (5 O), Zn at 2.11 Å (4 O), In at 2.19 Å (5 O); H at 0.975 Å", "from_the_defect_Å": 0.98, "in_the_perfect_film": "Zn at 1.91 Å (4 O), Zn at 1.92 Å (5 O), In at 2.03 Å (5 O)", "moved_from_there_Å": 0.45, "in_the_perfect_film_in_r²SCAN": {"C_Q_MHz": 4.64, "η": 0.66}, "C_Q_MHz": {"r²SCAN": -5.93, "LAK": -6.25, "HSE06": -5.92}, "η": {"r²SCAN": 0.49, "LAK": 0.44, "HSE06": 0.52}}, {"nucleus": "⁶⁷Zn of atom 48", "is": "the most changed metal within 4 Å", "neighbours": "O at 1.93, 1.94, 1.97 and 2.11 Å; nearest metal Ga at 3.08 Å", "from_the_defect_Å": 2.49, "in_the_perfect_film": "O at 1.91, 1.96, 1.97 and 2.05 Å; nearest metal Zn at 3.02 Å", "moved_from_there_Å": 0.16, "in_the_perfect_film_in_r²SCAN": {"C_Q_MHz": 10.1, "η": 0.9}, "C_Q_MHz": {"r²SCAN": 19.4, "LAK": 20.0, "HSE06": 20.0}, "η": {"r²SCAN": 0.45, "LAK": 0.45, "HSE06": 0.46}}], "other_atoms_within_4_Å": {"columns": "the atom (and its neighbours), its distance from the defect in Å, C_Q in MHz in the perfect film in r²SCAN, the same here in r²SCAN, LAK and HSE06, and η here in r²SCAN", "rows": ["O 154 (Ga2Zn) 2.21 4.79 -3.88 -3.65 -4.05 0.79", "Zn 64 (5 O) 2.51 -24.2 8.6 8.7 8.6 0.96", "In 19 (5 O) 2.66 235 192 187 199 0.88", "O 152 (GaZn3) 2.67 -1.73 -1.61 -1.46 -1.76 0.30", "Ga 31 (4 O) 2.99 8.4 -6.5 -6.5 -6.8 0.86", "Ga 32 (4 O) 3.01 -8.8 -6.9 -6.8 -7.1 0.59", "O 148 (InGaZn2) 3.02 2.47 2.60 2.41 2.71 0.32", "O 113 (InGaZn) 3.10 6.01 6.14 5.64 6.37 0.31", "O 117 (In2Zn) 3.17 5.39 5.30 4.95 5.48 0.65", "Zn 66 (4 O) 3.31 -18.9 -16.8 -16.9 -17.4 0.88", "O 101 (In2Ga) 3.46 5.34 5.60 5.15 5.85 0.59", "O 123 (InZn3) 3.54 2.44 2.01 1.93 2.04 0.82", "O 81 (In2GaZn) 3.55 5.24 5.56 5.15 5.82 0.54", "O 104 (Ga2Zn) 3.66 5.04 5.12 4.80 5.29 0.78", "Zn 67 (5 O) 3.68 21.5 21.2 21.8 21.4 0.84", "Zn 62 (4 O) 3.75 13.0 -10.5 -10.6 -10.8 0.95", "Ga 30 (4 O) 3.82 9.4 8.0 8.0 8.4 0.67", "O 112 (InGa2Zn) 3.96 1.96 2.10 2.04 2.16 0.78"]}, "run_times": ["r²SCAN ground state, with core levels and field gradients, in VASP, 2 runs (168 to 169 atoms): 626 to 680 s each on 16 vCPUs (AMD EPYC).", "LAK ground state, with core levels and field gradients, in VASP (169 atoms): 758 s on 16 vCPUs (AMD EPYC).", "HSE06 ground state, with core levels and field gradients, in VASP (169 atoms): 3,117 s on 16 vCPUs (AMD EPYC)."]}